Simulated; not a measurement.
{"material": "amorphous SiO₂/largely crystalline HfO₂ with an oxide layer of Be, at 3.6×10¹⁴ cations/cm²", "family": "thinner and thicker dipole layers between amorphous silica and largely crystalline hafnia", "design": {"dopant": "Be", "codopant": null, "share": 50, "cations": 4}, "added_cations_1e14_per_cm2": {"Be": 3.63}, "method": "Learned potentials made this structure. NEP89 quenched the two films, and PET-MAD relaxed them, and then, with every mass set to 25 u, melted the middle of the stack at 5000 K, held it at 3200 K for 4.5 ps, cooled it to 1400 K in 9 ps and then to 100 K, and relaxed it. r²SCAN at 500 eV (PAW, Γ point, dipole correction) then relaxed it for up to 12 steps, towards 0.12 eV/Å. Atoms tagged 0 stayed where the potentials put them, and those tagged 2 moved as one body. The undoped stacks' and crystalline oxides' values were calculated beforehand in the DFT code, with the same PAW files. A threshold shift is the vacuum step of a blank, which is the same stack with a layer of HfO₂, less this stack's. The blank's layer has as many cations as this one. What HSE06 adds to the blank is taken from a blank with eight. No cell was tested for whether bonds still join the silica to the hafnia.", "check_against_measurements": "At this dose the method failed its check. With La, Al and Y, mean shifts from the blank were 0.165 V off, where predicting no shift gives 0.166, though the three came out in the measured order. From the stack with no layer, which wasn't the check's zero, they were 0.05 V off. The measured values were interpolated or scaled from other doses, and the other elements and quantities are unchecked at this one. No measured shift was compared for Be.", "limits": "There is no silicon channel, gate metal or fixed charge, and the layer was put at the interface by hand. The potentials have no explicit long-range electrostatics. PET-MAD's energies favour large dipoles more than r²SCAN's do, so it probably exaggerates differences between layers. The slab's free faces can set its gap. The melt's height is fixed by an assumed volume for each oxide, which the added thickness mostly repeats.", "note": "This is one small glass. Its step scatters from glass to glass by 0.6 to 1.2 V, depending on the layer, so only the mean of many is a prediction. A state's shares are as the DFT code divides it among the atoms, and another division would give other shares.", "zero_of_the_shifts": "The blank only adds HfO₂ to HfO₂, which should shift nothing, yet its vacuum step lies 0.21 ± 0.05 V from that of the stack with no layer, for an unknown cause. So the zero of these shifts is unsure by about that much, and those from the blank were mostly more negative than the measured ones.", "threshold_shift_of_all_cells_V": {"mean": 0.007, "standard_error": 0.064, "cells": 128, "mean_from_the_stack_with_no_layer": 0.22}, "r2SCAN": {"vacuum_step_hafnia_less_silica_eV": -1.005, "slab_gap_eV": 4.07, "highest_filled_state_shares": {"O": 0.95, "Si": 0.0, "Hf": 0.05, "Be": 0.0}, "lowest_empty_state_shares": {"O": 0.37, "Si": 0.04, "Hf": 0.58, "Be": 0.01}, "threshold_shift_V": -0.594, "largest_force_left_eV_per_angstrom": 0.106, "dopants": {"Be": {"effective_coordination_number": 3.12, "oxygen_bond_angstrom": 1.559, "share_of_its_oxygens_on_Si": 0.45, "share_of_its_oxygens_on_Hf": 0.73}}, "Si_O_Si_bridges": 40, "oxygens_on_one_Si": 16, "O_O_bonds": 0}, "structure_from_the_learned_potentials": {"cell_angstrom": [10.5, 10.5, 27.0], "elements": "O O Si O O Si O Si Si O O O Si O O O O O O O O O O Si O O O O O Si Si O Si Si O O O O Si O O O O Si Si O Si Si Si O O Si Si O Si O O O Si O O O Si O Si O O Si O O O Si O O Hf O O O Hf O Hf O O O O O O Hf O O Hf O O O O O Hf O Hf O Hf O Hf O Hf Hf O Hf Hf Hf O Hf O O Hf O O Hf O Hf O Hf O O O O O O O O Hf Hf O Hf O O O O Hf O Hf O O O Be Be Be O O O O Be", "tags": "10111001000001111011110001100110010111100010001010000010110100100001101012122121121112211211112112221122221222212121212211221221111211122221121211111111", "positions_angstrom": [[6.717, 6.859, 10.948], [4.267, 9.809, 8.707], [3.246, 9.858, 14.096], [3.683, 4.459, 14.252], [1.068, 5.21, 14.472], [1.011, 0.326, 6.66], [6.202, 9.382, 6.787], [8.044, 9.948, 12.678], [4.406, 6.244, 7.128], [1.91, 1.123, 5.558], [3.037, 5.492, 7.519], [6.726, 3.792, 5.099], [10.164, 8.204, 6.547], [1.172, 6.392, 9.829], [7.956, 9.226, 11.234], [10.263, 10.176, 16.103], [8.041, 2.655, 11.736], [7.624, 4.59, 7.517], [2.16, 9.149, 10.187], [6.207, 1.31, 10.508], [3.419, 9.713, 12.398], [2.969, 1.14, 10.047], [8.337, 10.475, 7.777], [10.288, 6.881, 9.088], [7.386, 8.302, 8.826], [1.972, 3.76, 9.25], [6.098, 7.682, 13.345], [5.408, 3.419, 7.381], [9.9, 5.67, 8.083], [2.21, 8.698, 11.724], [6.177, 6.329, 12.395], [10.489, 1.35, 7.365], [3.357, 1.663, 6.085], [1.643, 5.904, 11.316], [8.288, 2.269, 6.445], [0.214, 5.713, 12.061], [1.766, 10.325, 14.473], [3.357, 2.916, 16.817], [7.788, 7.89, 10.334], [9.252, 4.658, 5.595], [2.946, 2.609, 7.366], [0.332, 9.541, 5.934], [0.819, 8.871, 12.467], [2.288, 4.052, 7.694], [7.985, 3.82, 6.127], [8.599, 2.178, 9.081], [7.401, 2.407, 10.256], [4.647, 9.438, 7.166], [2.799, 10.244, 9.219], [0.233, 6.815, 5.912], [1.908, 10.267, 7.884], [6.268, 4.406, 8.37], [8.918, 1.454, 7.684], [4.84, 5.424, 5.763], [10.306, 5.014, 13.443], [10.433, 8.205, 8.161], [4.434, 2.782, 12.337], [6.594, 3.766, 9.8], [7.622, 9.087, 7.44], [9.203, 7.13, 10.234], [4.16, 0.255, 6.313], [5.475, 5.844, 8.337], [8.911, 2.206, 13.047], [4.175, 7.852, 6.919], [10.364, 5.351, 6.55], [8.543, 8.26, 6.388], [1.026, 4.237, 6.693], [3.891, 4.301, 12.614], [2.598, 7.134, 11.838], [4.233, 2.712, 5.169], [6.629, 0.202, 12.959], [5.255, 3.833, 5.784], [2.504, 4.572, 11.77], [6.699, 0.811, 21.841], [6.877, 2.585, 17.83], [6.702, 4.31, 21.851], [1.447, 0.808, 21.841], [7.597, 8.188, 16.392], [2.743, 9.551, 21.472], [9.328, 6.053, 14.306], [4.32, 7.734, 16.496], [9.469, 2.558, 20.082], [5.199, 9.655, 16.379], [0.432, 2.786, 16.299], [9.972, 3.449, 13.189], [9.14, 7.81, 21.893], [6.747, 6.057, 19.889], [4.761, 4.407, 16.301], [3.574, 8.441, 14.763], [6.744, 9.56, 19.884], [1.333, 6.271, 17.759], [0.27, 0.871, 18.255], [2.599, 8.028, 17.521], [5.419, 7.926, 18.229], [6.748, 2.567, 19.887], [10.276, 5.615, 16.688], [7.418, 7.043, 14.694], [1.495, 6.054, 19.889], [2.746, 2.554, 21.475], [6.699, 7.812, 21.842], [6.739, 9.402, 17.654], [5.559, 4.193, 18.125], [7.995, 9.557, 21.467], [4.215, 9.553, 20.082], [0.081, 0.808, 20.367], [7.996, 2.556, 21.471], [8.562, 8.873, 13.818], [7.996, 6.057, 21.474], [2.744, 6.052, 21.477], [0.081, 7.807, 20.368], [3.889, 7.804, 21.899], [0.121, 9.158, 14.325], [3.894, 4.303, 21.901], [8.469, 1.978, 14.593], [5.33, 7.805, 20.371], [0.184, 7.865, 18.279], [4.218, 6.055, 20.088], [5.035, 0.937, 12.088], [1.447, 7.804, 21.844], [0.084, 4.308, 20.372], [2.639, 0.49, 17.272], [9.366, 1.487, 16.29], [9.14, 0.805, 21.892], [9.467, 9.558, 20.076], [4.863, 5.456, 12.066], [3.888, 0.799, 21.895], [1.498, 2.564, 19.888], [4.238, 0.642, 14.323], [5.454, 0.979, 18.199], [8.676, 3.282, 17.297], [4.408, 1.076, 16.412], [5.335, 4.307, 20.375], [0.732, 4.232, 18.311], [1.681, 2.372, 17.792], [5.631, 6.215, 15.82], [4.22, 2.557, 20.088], [1.494, 9.555, 19.885], [9.143, 4.306, 21.895], [5.329, 0.805, 20.369], [7.823, 0.73, 17.35], [1.138, 9.541, 17.594], [1.451, 4.307, 21.85], [9.269, 0.602, 12.679], [9.468, 6.057, 20.085], [2.481, 5.146, 14.961], [10.094, 4.097, 17.09], [2.528, 2.462, 9.576], [0.669, 7.718, 15.476], [2.973, 5.672, 16.416], [5.798, 2.638, 16.041], [7.132, 5.461, 13.354], [0.022, 6.304, 15.346]]}, "structure_after_r2SCAN": {"cell_angstrom": [10.5, 10.5, 27.0], "elements": "O O Si O O Si O Si Si O O O Si O O O O O O O O O O Si O O O O O Si Si O Si Si O O O O Si O O O O Si Si O Si Si Si O O Si Si O Si O O O Si O O O Si O Si O O Si O O O Si O O Hf O O O Hf O Hf O O O O O O Hf O O Hf O O O O O Hf O Hf O Hf O Hf O Hf Hf O Hf Hf Hf O Hf O O Hf O O Hf O Hf O Hf O O O O O O O O Hf Hf O Hf O O O O Hf O Hf O O O Be Be Be O O O O Be", "tags": "10111001000001111011110001100110010111100010001010000010110100100001101012122121121112211211112112221122221222212121212211221221111211122221121211111111", "positions_angstrom": [[6.806, 6.861, 10.954], [4.267, 9.809, 8.707], [3.2, 10.071, 13.977], [3.676, 4.637, 14.137], [1.05, 5.351, 14.354], [1.011, 0.326, 6.66], [6.202, 9.382, 6.787], [8.017, 10.042, 12.613], [4.406, 6.244, 7.128], [1.91, 1.123, 5.558], [3.037, 5.492, 7.519], [6.726, 3.792, 5.099], [10.164, 8.204, 6.547], [1.222, 6.441, 9.753], [7.963, 9.297, 11.182], [10.29, 10.384, 16.014], [8.007, 2.715, 11.709], [7.624, 4.59, 7.517], [2.147, 9.175, 10.144], [6.202, 1.339, 10.439], [3.396, 9.82, 12.304], [2.999, 1.173, 10.06], [8.337, 10.475, 7.777], [10.288, 6.881, 9.088], [7.386, 8.302, 8.826], [1.937, 3.759, 9.242], [6.124, 7.802, 13.256], [5.408, 3.419, 7.381], [9.9, 5.67, 8.083], [2.195, 8.76, 11.684], [6.178, 6.397, 12.383], [10.489, 1.35, 7.365], [3.357, 1.663, 6.085], [1.667, 5.959, 11.24], [8.288, 2.269, 6.445], [0.223, 5.707, 11.918], [1.723, 10.545, 14.326], [3.361, 3.214, 16.666], [7.822, 7.929, 10.329], [9.252, 4.658, 5.595], [2.946, 2.609, 7.366], [0.332, 9.541, 5.934], [0.803, 8.957, 12.414], [2.288, 4.052, 7.694], [7.985, 3.82, 6.127], [8.599, 2.178, 9.081], [7.395, 2.432, 10.228], [4.647, 9.438, 7.166], [2.808, 10.282, 9.209], [0.233, 6.815, 5.912], [1.908, 10.267, 7.884], [6.268, 4.406, 8.37], [8.918, 1.454, 7.684], [4.84, 5.424, 5.763], [10.293, 5.094, 13.33], [10.433, 8.205, 8.161], [4.453, 2.898, 12.224], [6.599, 3.801, 9.804], [7.622, 9.087, 7.44], [9.245, 7.18, 10.249], [4.16, 0.255, 6.313], [5.475, 5.844, 8.337], [8.893, 2.285, 13.008], [4.175, 7.852, 6.919], [10.364, 5.351, 6.55], [8.543, 8.26, 6.388], [1.026, 4.237, 6.693], [3.916, 4.41, 12.519], [2.577, 7.194, 11.825], [4.233, 2.712, 5.169], [6.602, 0.286, 12.884], [5.255, 3.833, 5.784], [2.534, 4.627, 11.664], [6.7, 1.153, 21.678], [6.867, 2.884, 17.675], [6.703, 4.652, 21.688], [1.449, 1.151, 21.679], [7.586, 8.424, 16.288], [2.744, 9.893, 21.31], [9.311, 6.182, 14.111], [4.315, 8.022, 16.387], [9.47, 2.901, 19.919], [5.214, 9.949, 16.229], [0.42, 3.08, 16.154], [9.967, 3.52, 13.119], [9.141, 8.153, 21.731], [6.748, 6.399, 19.727], [4.762, 4.682, 16.15], [3.562, 8.678, 14.657], [6.745, 9.903, 19.721], [1.257, 6.596, 17.547], [0.259, 1.221, 18.094], [2.581, 8.327, 17.378], [5.409, 8.259, 18.095], [6.749, 2.909, 19.725], [10.175, 5.884, 16.526], [7.417, 7.204, 14.643], [1.497, 6.397, 19.727], [2.747, 2.897, 21.313], [6.701, 8.154, 21.68], [6.754, 9.689, 17.506], [5.56, 4.496, 17.966], [7.996, 9.899, 21.305], [4.217, 9.895, 19.919], [0.083, 1.151, 20.205], [7.997, 2.899, 21.309], [8.544, 8.983, 13.756], [7.997, 6.4, 21.312], [2.745, 6.394, 21.314], [0.082, 8.15, 20.206], [3.89, 8.147, 21.737], [0.089, 9.336, 14.247], [3.895, 4.645, 21.739], [8.455, 2.072, 14.548], [5.331, 8.147, 20.209], [0.161, 8.197, 18.116], [4.219, 6.397, 19.926], [4.999, 1.026, 12.009], [1.448, 8.146, 21.682], [0.086, 4.65, 20.209], [2.637, 0.81, 17.119], [9.408, 1.705, 16.254], [9.141, 1.147, 21.73], [9.468, 9.901, 19.914], [4.866, 5.569, 11.95], [3.889, 1.142, 21.732], [1.499, 2.907, 19.726], [4.198, 0.856, 14.167], [5.431, 1.302, 18.038], [8.665, 3.558, 17.156], [4.406, 1.362, 16.26], [5.336, 4.649, 20.213], [0.721, 4.562, 18.143], [1.685, 2.718, 17.636], [5.615, 6.505, 15.74], [4.222, 2.899, 19.926], [1.495, 9.898, 19.723], [9.145, 4.648, 21.733], [5.331, 1.147, 20.207], [7.836, 1.01, 17.292], [1.179, 9.866, 17.52], [1.452, 4.65, 21.687], [9.256, 0.684, 12.631], [9.469, 6.4, 19.923], [2.474, 5.348, 14.84], [10.062, 4.37, 16.937], [2.49, 2.533, 9.781], [0.671, 7.858, 15.316], [2.94, 5.942, 16.261], [5.794, 2.919, 15.878], [6.998, 5.512, 13.448], [0.0, 6.465, 15.151]]}, "run_times": ["melt and quench of 2 cells with the learned potential PET-MAD, 64 runs (152 atoms): 2,042 to 4,110 s each on 4 vCPUs (AMD EPYC, Intel Xeon).", "r²SCAN relaxation, 128 runs (152 atoms): 95 to 919 s each on 16 vCPUs (AMD EPYC, Intel Xeon).", "HSE06 single point, 4 runs (152 atoms): 384 to 696 s each on 16 vCPUs (AMD EPYC, Intel Xeon)."]}